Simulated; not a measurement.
{"formula": "Ca2ZrWO6", "space_group": "P2_1/c", "property": "band gap", "method": {"name": "HSE06, without phonons or spin–orbit coupling", "program": "dft", "known_error": "In our one test on a magnet of a 4d or 5d metal HSE06's gap was about 2 eV wider than the measured one, and in 44 magnetic insulators of 3d metals it missed by 0.7 eV on average."}, "notes": ["Those differ slightly, which adds to the error of any difference between the runs, and can by itself fail a check.", "Whether the gap is direct is judged in the zone of the magnetic cell, which is twice as large as the crystal's primitive cell and folds its bands.", "Spin–orbit coupling, which is left out, may change this gap.", "An atomic sphere holds only a third to three quarters of a 4d or 5d ion's spin.", "The remaining notes are on the crystal's structure and ground state.", "The gap in r²SCAN+U may be too narrow, but a U on Mo or W can also open a gap in a crystal that is really a metal.", "The magnetic orders were compared without spin–orbit coupling, which is strong on W, and can change which is lowest.", "r²SCAN+U can choose the wrong magnetic order, or give one to a crystal that really has none."], "caution": "Some of these results are doubtful; see the notes after them.", "structure": {"cell": {"a": 5.548, "b": 5.719, "c": 9.645, "beta": 125.19}, "sites": [["Ca", "4e", 0.2659, 0.0528, 0.7493], ["Zr", "2a", 0, 0, 0], ["W", "2d", 0.5, 0, 0.5], ["O", "4e", 0.1521, 0.0355, 0.2552], ["O", "4e", 0.2545, 0.7051, 0.0562], ["O", "4e", 0.3591, 0.2092, 0.0541]], "relaxed_in": "r²SCAN+U (U = 3 eV on W)", "starting_structure": "a guess, made by putting other elements into a known structure and scaling its cell"}, "values": {"band_gap_eV": 1.38, "gap_type": "indirect", "least_direct_gap_eV": 1.52, "band_gap_with_spin_orbit_eV": null, "sizes_of_the_largest_moments_within_atomic_spheres_μB": {"W": 0.88}}, "ground_state": {"method": "r²SCAN+U", "program": "dft", "energy_above_hull_meV_per_atom": 57, "band_gap_eV": 1.64, "band_gap_with_spin_orbit_eV": 1.6, "magnetic_order": "antiferromagnetic"}, "notes_on_the_results": {"notes": ["HSE06 can hold up moments and open a false gap in a compound of a 4d or 5d metal that is really a metal, as many ruthenates and molybdates are.", "HSE06 with spin–orbit coupling isn't set up here for magnets. The change that the coupling makes in r²SCAN+U would leave a gap of 1.34 eV, but what it does to this partly filled shell there needn't hold in HSE06.", "The remaining notes are on the crystal's structure and ground state.", "The lowest calculated mixture of competing phases rests on the fitted energy of W, with which that metal's compounds are usually off by 0.1 eV for each of its atoms, and seldom by over 0.3. Alloys and other metal-rich compounds of W are left out in r²SCAN+U, and one of them might lower the mixture."]}, "run_times": {"this_property": ["HSE06 single point with band energies (40 atoms, 18 k-points, bands at 8 k-points, spin-polarised): 3.5 min on 32 vCPUs (AMD EPYC).", "PBEsol+U single point, 2 runs (40 atoms, 6 k-points, spin-polarised): 19 s to 2.2 min each on 4 vCPUs (AMD EPYC).", "PBEsol+U search for the lowest filling of the orbitals (40 atoms, 6 k-points, spin-polarised, light settings): 4.3 min on 4 vCPUs (AMD EPYC).", "HSE06 single point with band energies (40 atoms, 18 k-points, bands at 8 k-points, spin-polarised): 12 min on 32 vCPUs (AMD EPYC).", "Together these used 8.8 vCPU-hours."]}}